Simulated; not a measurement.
{"formula": "Sr2Bi3", "space_group": "Pnna", "property": "surface energy and work function", "of": {"face": "(1 0 0)", "terminations": ["half a plane of Bi, with 2 Sr at 1.13 Å beneath it as cut", "half a plane of Bi, with 2 Bi at 1.29 Å beneath it as cut"]}, "method": {"name": "r²SCAN+rVV10 on a slab", "program": "dft", "known_error": "In our r²SCAN tests, work functions were 0.2 eV too low on average and up to 0.7 (37 faces of 16 crystals), and five elements' mean surface energies within 21% of measurement; compounds' are untested."}, "notes": ["The surface stress is rough: in our test on one face of a metal, it went from 0.8 to 1.9 N/m with the mesh and the thickness.", "The cut leaves half of one plane on each side, and a face that ends in a whole plane can have very different values.", "The cut breaks 15.6 Sr–Bi (3.41 to 3.58 Å) and 2.2 Bi–Bi (3.30 Å) bonds per nm², for the two new faces together.", "The slab's two sides differ, so its energy and stress are their means, and any pair of numbers is in the order of the terminations.", "The slab is bare and stoichiometric. A learned potential (PET-OMat) chose its cut and starting positions, from which r²SCAN+rVV10 relaxed it, with its middle held. A reconstruction may have been missed, and no other thickness was tried.", "The values leave out spin–orbit coupling."], "values": {"mean_surface_energy_J_per_m2": 0.69, "work_function_eV": [2.96, 4.3], "mean_tensile_surface_stress_averaged_over_directions_N_per_m": 0.5, "outer_atoms_move_out_from_slab_middle_A": [{"Bi": -0.27}, {"Bi": 0.1}]}, "structure": {"cell": {"a": 15.586, "b": 6.802, "c": 6.612}, "sites": [["Sr", "4c", 0.25, 0, 0.06], ["Sr", "4d", 0.0005, 0.25, 0.25], ["Bi", "4d", 0.4278, 0.25, 0.25], ["Bi", "8e", 0.1547, 0.0623, 0.5787]], "relaxed_in": "r²SCAN+rVV10", "starting_structure": "a measured one from the Crystallography Open Database", "slab": {"atoms": 40, "thickness_A": 15.6, "surface_cell": {"a": 6.61, "b": 13.6, "gamma": 90.0}}}, "ground_state": {"method": "r²SCAN+rVV10", "program": "dft", "energy_above_hull_meV_per_atom": 0, "magnetic_order": "none"}, "notes_on_the_results": {"notes": ["Another cut of this face gives 0.56 J/m², as the mean of its two sides.", "The remaining notes are on the crystal's structure and ground state.", "An estimate puts this formula's other structure higher. It rests on a stored DFT result in the DFT code's r²SCAN, shifted by a fit to the scale of the DFT code's r²SCAN+rVV10. Only the shift depends on a structure that a learned potential relaxed."]}, "run_times": {"this_property": ["The learned potential PET-OMat, first guess at the structure, which DFT may not use (20 atoms): 10 s on 4 vCPUs (AMD EPYC).", "The learned potential PET-OMat, screening and relaxations of candidate slabs, 3 runs (at most 112 atoms): from 62 s (1 face) to 6.5 min (13 faces) on 16 vCPUs, summing to 9.0 min.", "r²SCAN+rVV10 relaxation in a fixed cell, 5 runs (cell with vacuum): from 52 s (20 atoms, 36 k-points, 6 steps) to 2.3 min (40 atoms, 18 k-points, 7 steps) on 16 vCPUs (AMD EPYC), summing to 8.2 min.", "r²SCAN+rVV10 single point, 9 runs: from 46 s (20 atoms, 360 k-points) to 2.1 min (40 atoms, 36 k-points, cell with vacuum) on 16 vCPUs (AMD EPYC), summing to 13 min.", "r²SCAN+rVV10 single point with band energies, 2 runs (40 atoms, 36 k-points, bands at 17 k-points, cell with vacuum): 1.9 to 3.0 min each on 16 vCPUs (AMD EPYC).", "Together these used 9.3 vCPU-hours.", "These runs were for 5 cuts of its faces together."]}}